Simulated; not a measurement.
{"material": "P6₃/mmc Sr(0001) on Pnma Ni₂Si(101)", "family": "joints between two conductors", "design": {"substrate": "Ni2Si", "film": "Sr", "fit": 1}, "method": "One abrupt interface between two stoichiometric slabs in vacuum, at 0 K, with the film strained to the substrate. Indices are on the axes of each space group's standard setting. Each crystal was relaxed beforehand in r²SCAN+rVV10 in VASP. The learned potential PET-MAD ranked its faces and endings, and with D3 chose the arrangement, and but for magnetic metals and some other magnets set the film's thinning and inner displacements and each slab's far face, which DFT holds as they are. r²SCAN+rVV10 in our DFT code (PAW, 480 eV, dipole correction) relaxed up to 6 Å on each side of the interface, and the same atoms of each slab alone, for up to three pairs of endings. The values are those of the pair with the highest work of separation less the cost of its two cuts, which is the potential's less what the bare slabs gain in DFT.", "check_against_measurements": {"summary": "The works were compared with published values for 30 pairs. The 6 pairs of solid elements, whose values rest on estimated surface energies, were 0.27 J/m² off (root mean square), but the 24 of a metal on a carbide, nitride or boride, mostly measured as liquid drops and then raised by 28% (the median by which the solid metals' calculated surface energies exceed their liquids' measured surface tensions), were 1.3 J/m² too high on average, and their differences hardly beat predicting none (1.15 against 1.26 J/m²). The work functions of 41 faces, nearly all of elements, were 0.31 eV off, and 0.11 eV too low on average. Works between other compounds, and the distance, are unchecked. About a fifth of the library was added after this comparison: most of its magnets, ordered alloys and semimetals, every crystal of over 24 atoms, and those with Pr, Nd or a noble gas.", "properties": {"work of separation": {"bar": "missed, with an error in a change of 1.18 J/m², against a bar of 0.45 and 1.44 for predicting no change", "least_change_taken_as_resolved": "1.45 J/m²"}, "contact potential": {"bar": "missed, with an error in a change of 0.41 eV, against a bar of 0.30 and 0.82 for predicting no change", "least_change_taken_as_resolved": "0.45 eV"}}}, "warnings": ["Nothing tests how far the two crystals would react in time, or whether this interface could be grown. Other faces, endings or oxygen contents can give very different values."], "substrate": {"formula": "Ni2Si", "space_group": "Pnma", "lattice_lengths_A": [4.913, 3.698, 6.996], "face": "(101)", "cells_in_the_ending": 1, "outer_planes_before_relaxing": "NiSi, Ni₂Si at 0.7 Å, Ni at 1.2 Å, NiSi at 2.2 Å", "on_the_relaxed_bare_face": "each element's outermost atom lies at a depth of 0.0 Å for Si and 0.2 Å for Ni", "bare_work_function_eV": 5.01}, "film": {"formula": "Sr", "space_group": "P6_3/mmc", "lattice_lengths_A": [4.275, 4.275, 7.102], "face": "(0001)", "cells_in_the_ending": 1, "outer_planes_before_relaxing": "Sr, Sr at 3.6 Å", "note": "The lattice lengths are the unstrained crystal's, and the bare levels the strained film's.", "bare_work_function_eV": 2.82}, "fit": "4 cells of Sr(0001) on 2 of Ni₂Si(101), with [1-100] along [010], in 63.2 Å² and 88 atoms; the film is strained by +0.0% and −0.1% in the plane and +0.0% along its normal", "values": {"work_of_separation_J_per_m2": 2.29, "shortest_distance_across_A": 2.7, "contact_potential_eV": -2.19}, "standard_errors": {}, "definitions": {"work_of_separation_J_per_m2": "The energy to part the interface into two relaxed slabs, with the film still strained.", "shortest_distance_across_A": "The shortest distance between an atom of the substrate and one of the film.", "contact_potential_eV": "The film's work function less the substrate's, on the bare faces that join."}, "search": ["the learned potential PET-MAD, with D3's dispersion, relaxed 30 placings of 3 pairs of endings, and has a work of separation of 2.29 J/m² for this one", "Ni₂Si ends, before relaxing and in one cell of its face, in NiSi, Ni₂Si at 0.7 Å, Ni at 1.2 Å, NiSi at 2.2 Å", "Sr ends, before relaxing and in one cell of its face, in Sr, Sr at 3.6 Å"], "other_endings": ["in the same DFT with Ni₂Si ending in NiSi, Ni₂ at 0.5 Å, NiSi at 1.0 Å, NiSi at 2.1 Å, which ranks 0.07 J/m² behind: contact potential −2.15 eV and work of separation 2.23 J/m², with a bare work function of 4.97 eV for Ni₂Si and Sr–Ni nearest across (its joined cell's furthest atom, of Sr, moved 0.64 Å)", "in the same DFT with Ni₂Si ending in Ni₂Si, NiSi at 0.8 Å, NiSi at 1.8 Å, Ni₂Si at 2.4 Å, which ranks 0.29 J/m² behind: contact potential −1.95 eV and work of separation 2.21 J/m², with a bare work function of 4.77 eV for Ni₂Si and Sr–Ni nearest across (its joined cell's furthest atom, of Sr, moved 0.57 Å)"], "bonding": "shortest distance across 2.70 Å (Sr–Ni, the film's atom first); contacts within 1.17 times their covalent radii and 0.7 Å of both atoms' shortest: Sr–Ni 12.7 per nm² at 2.70–3.62 Å, Sr–Si 6.3 per nm² at 3.05–3.28 Å", "structure": {"cell_A": [[7.396, 0.0, 0.0], [0.0, 8.549, 0.0], [0.0, 0.0, 38.4]], "symbols": "Si Ni Ni Ni Si Ni Ni Si Ni Ni Ni Si Si Ni Ni Ni Si Ni Ni Si Ni Ni Ni Si Si Ni Ni Ni Si Ni Ni Si Ni Ni Ni Si Si Ni Ni Ni Si Ni Ni Si Ni Ni Ni Si Si Ni Ni Ni Si Ni Ni Si Ni Ni Ni Si Si Ni Ni Ni Si Ni Ni Si Ni Ni Ni Si Sr Sr Sr Sr Sr Sr Sr Sr Sr Sr Sr Sr Sr Sr Sr Sr", "substrate_atoms": 72, "positions_from_the_learned_potential_A": [[0.93, 2.95, 7.3], [2.78, 1.34, 7.58], [0.93, 5.24, 7.89], [2.78, 7.26, 7.86], [0.93, 8.53, 7.92], [2.77, 3.58, 8.43], [0.92, 1.87, 9.33], [2.78, 5.61, 9.38], [0.93, 6.95, 9.69], [2.77, 0.25, 9.8], [0.93, 4.3, 10.18], [2.77, 2.56, 10.49], [0.92, 0.14, 11.17], [2.77, 6.95, 11.45], [0.92, 2.44, 11.85], [2.77, 4.38, 11.89], [0.93, 5.72, 12.06], [2.77, 0.79, 12.36], [0.93, 7.7, 13.23], [2.78, 2.76, 13.56], [0.92, 4.11, 13.73], [2.76, 6.04, 13.76], [0.92, 1.52, 14.17], [2.78, 8.34, 14.44], [0.92, 5.89, 15.15], [2.8, 4.17, 15.45], [0.92, 8.19, 15.77], [2.78, 1.55, 15.92], [0.93, 2.94, 16.14], [2.76, 6.57, 16.31], [0.93, 4.92, 17.23], [2.77, 8.51, 17.65], [0.93, 1.25, 17.61], [2.7, 3.21, 17.79], [0.93, 7.22, 18.12], [2.83, 5.53, 18.39], [4.62, 2.95, 7.3], [6.47, 1.34, 7.58], [4.62, 5.24, 7.89], [6.48, 7.26, 7.86], [4.63, 8.53, 7.92], [6.47, 3.58, 8.43], [4.62, 1.87, 9.33], [6.47, 5.61, 9.38], [4.62, 6.95, 9.69], [6.47, 0.25, 9.8], [4.62, 4.3, 10.18], [6.47, 2.56, 10.49], [4.62, 0.14, 11.17], [6.47, 6.95, 11.45], [4.62, 2.44, 11.85], [6.47, 4.38, 11.89], [4.62, 5.72, 12.06], [6.47, 0.79, 12.36], [4.62, 7.7, 13.24], [6.47, 2.76, 13.56], [4.62, 4.14, 13.71], [6.48, 6.04, 13.76], [4.62, 1.55, 14.18], [6.47, 8.34, 14.44], [4.62, 5.96, 15.12], [6.44, 4.16, 15.44], [4.62, 8.26, 15.79], [6.46, 1.55, 15.92], [4.62, 2.82, 16.33], [6.48, 6.57, 16.31], [4.62, 4.88, 17.13], [6.48, 8.51, 17.65], [4.62, 1.19, 17.9], [6.54, 3.21, 17.79], [4.62, 7.14, 17.93], [6.42, 5.53, 18.39], [2.16, 7.62, 31.1], [0.93, 1.21, 27.65], [2.15, 7.64, 24.18], [0.92, 1.24, 20.31], [2.16, 3.35, 31.1], [0.93, 5.48, 27.65], [2.18, 3.33, 24.16], [0.92, 5.4, 20.74], [5.86, 1.21, 31.1], [4.63, 3.35, 27.65], [5.87, 1.23, 24.1], [4.62, 3.43, 20.11], [5.86, 5.49, 31.1], [4.63, 7.62, 27.65], [5.84, 5.49, 24.19], [4.61, 7.65, 20.57]], "relaxed_positions_A": [[0.93, 2.95, 7.3], [2.78, 1.34, 7.58], [0.93, 5.24, 7.89], [2.78, 7.26, 7.86], [0.93, 8.53, 7.92], [2.77, 3.58, 8.43], [0.92, 1.87, 9.33], [2.78, 5.61, 9.38], [0.93, 6.95, 9.69], [2.77, 0.25, 9.8], [0.93, 4.3, 10.18], [2.77, 2.56, 10.49], [0.92, 0.14, 11.17], [2.77, 6.95, 11.45], [0.92, 2.44, 11.85], [2.77, 4.38, 11.89], [0.93, 5.72, 12.06], [2.77, 0.79, 12.36], [0.92, 7.71, 13.23], [2.78, 2.77, 13.54], [0.93, 4.13, 13.73], [2.77, 6.06, 13.8], [0.92, 1.58, 14.24], [2.78, 8.36, 14.45], [0.92, 5.85, 15.19], [2.8, 4.1, 15.46], [0.92, 8.15, 15.78], [2.78, 1.47, 16.0], [0.92, 2.86, 16.27], [2.76, 6.55, 16.34], [0.92, 4.9, 17.22], [2.77, 8.45, 17.75], [0.92, 1.17, 17.71], [2.7, 3.2, 17.82], [0.93, 7.17, 18.16], [2.8, 5.49, 18.4], [4.62, 2.95, 7.3], [6.47, 1.34, 7.58], [4.62, 5.24, 7.89], [6.48, 7.26, 7.86], [4.63, 8.53, 7.92], [6.47, 3.58, 8.43], [4.62, 1.87, 9.33], [6.47, 5.61, 9.38], [4.62, 6.95, 9.69], [6.47, 0.25, 9.8], [4.62, 4.3, 10.18], [6.47, 2.56, 10.49], [4.62, 0.14, 11.17], [6.47, 6.95, 11.45], [4.62, 2.44, 11.85], [6.47, 4.38, 11.89], [4.62, 5.72, 12.06], [6.47, 0.79, 12.36], [4.62, 7.72, 13.23], [6.47, 2.77, 13.54], [4.62, 4.15, 13.71], [6.48, 6.06, 13.8], [4.62, 1.6, 14.26], [6.47, 8.36, 14.45], [4.62, 5.88, 15.18], [6.45, 4.1, 15.46], [4.62, 8.18, 15.8], [6.46, 1.47, 16.0], [4.62, 2.77, 16.44], [6.48, 6.55, 16.34], [4.62, 4.84, 17.18], [6.48, 8.44, 17.75], [4.63, 1.14, 17.96], [6.54, 3.2, 17.82], [4.62, 7.1, 17.98], [6.44, 5.49, 18.4], [2.21, 7.62, 31.2], [0.98, 1.21, 27.74], [2.12, 7.63, 24.25], [0.94, 1.23, 20.41], [2.21, 3.35, 31.2], [0.98, 5.48, 27.74], [2.17, 3.32, 24.22], [0.92, 5.38, 20.81], [5.91, 1.21, 31.2], [4.67, 3.34, 27.74], [5.86, 1.24, 24.13], [4.62, 3.4, 20.15], [5.91, 5.48, 31.2], [4.67, 7.62, 27.74], [5.8, 5.47, 24.24], [4.62, 7.58, 20.63]], "largest_force_eV_per_A": 0.017}, "run_times": ["structure search with the learned potential PET-MAD and D3 (88 atoms): 150 s on 16 vCPUs (AMD EPYC).", "r²SCAN+rVV10 relaxation of a slab in our DFT code, 6 runs (72 to 88 atoms): 43 to 243 s each on 16 vCPUs (AMD EPYC, Intel Xeon).", "r²SCAN+rVV10 single point of a slab in our DFT code, 6 runs (72 to 88 atoms): 39 to 227 s each on 16 vCPUs (AMD EPYC).", "r²SCAN+rVV10 relaxation of a slab in our DFT code (16 atoms): 27 s on 16 vCPUs (Intel Xeon).", "r²SCAN+rVV10 single point of a slab in our DFT code (16 atoms): 59 s on 16 vCPUs (Intel Xeon)."]}